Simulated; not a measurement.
{"formula": "Zr2Co21B6", "space_group": "Fm-3m", "property": "magnetic moments under pressure", "method": {"name": "r²SCAN, from cells of slightly less and more volume with the shape and atoms relaxed, at 0 K", "program": "dft", "known_error": "In our tests of r²SCAN on three strongly magnetic metals, the net moment's fall with pressure was within 12% of the measured one in two of them, but three times too small in YFe₂, and in 29 crystals whose d ln m/d ln V was 1 or more, another meta-GGA found no magnetic order in half, and typically differed by a factor of two in the rest."}, "notes": ["The remaining notes are on the crystal's structure and ground state.", "r²SCAN puts the magnetic metals Cr, Fe and Co too low in energy beside many of their compounds, so one that has been made can seem unstable, most of all where that element is among its competing phases.", "r²SCAN can give a metal moments that are too large, or that the real one lacks, and can choose the wrong order."], "caution": "Some of these results are doubtful; see the notes after them.", "values": {"log_moment_slope_with_log_volume": 1.2, "hydrostatic_bulk_modulus_GPa": 220}, "structure": {"cell": {"a": 10.542}, "sites": [["Zr", "8c", 0.25, 0.25, 0.25], ["Co", "4a", 0, 0, 0], ["Co", "32f", 0.3865, 0.3865, 0.3865], ["Co", "48h", 0, 0.1717, 0.1717], ["B", "24e", 0.2704, 0, 0]], "relaxed_in": "r²SCAN", "starting_structure": "a measured one from the Crystallography Open Database"}, "ground_state": {"method": "r²SCAN", "program": "dft", "energy_above_hull_meV_per_atom": 55, "magnetic_order": "ferromagnetic"}, "notes_on_the_results": {"notes": ["With 2% less and more volume (steps of 0.02 in ln V), and the shape and atoms relaxed, in the same magnetic order, the pressure changes by +4.51 and −4.31 GPa, which is a bulk modulus of 220 GPa.", "The integral of the spin density's size, which is 1.19 μB per atom, changes by −2.45% when squeezed and by +2.37% when stretched, so d ln m/d ln V is 1.20. The net moment changes by −0.798 and +0.561 μB per formula unit.", "Its elastic constants didn't settle whether the structure is mechanically stable, and these results are for it with its symmetry kept."]}, "run_times": {"this_property": ["r²SCAN relaxation in a fixed cell, 3 runs (29 atoms, 7×7×7 k-mesh, spin-polarised): from 61 s to 2.0 min (both of those: 3 steps) on 16 vCPUs (AMD EPYC), summing to 4.5 min."]}}